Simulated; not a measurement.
{"formula": "SnSe3", "space_group": "P2_1/m", "property": "Seebeck coefficient against doping and temperature", "of": {"carriers": "electrons"}, "method": {"name": "Boltzmann equation at a constant relaxation time, on r²SCAN's bands with spin–orbit coupling and without rVV10", "program": "The DFT code and BoltzTraP2 26.3.1", "known_error": "In our tests on six undoped semimetals at 300 K, it had the wrong sign in four, and missed the measured coefficients by 9 to 177 μV/K. In later tests with the DFT code on ScAs and WSi₂, whose bands overlap by over 1 eV, it had the right signs, and missed their small coefficients by up to 7 μV/K. Our only test on a doped crystal whose bands overlap by over 0.1 eV in r²SCAN was Cu₃SbSe₄, which is really a semiconductor, and there it missed measured coefficients by up to 340 μV/K. Our checks add no k-points between the lines that a note describes, so a value can occasionally be off by several times what they show, above all where many bands cross near an edge, as in a supercell."}, "notes": ["Each mass is that of one parabolic band with as many electrons and the same conductivity or Seebeck coefficient. Those are of the electrons alone, and count the undoped crystal's own among them.", "The values without an axis are for grains of all orientations side by side. In so low a symmetry the axes are the conductivity's principal ones, which are found anew at each doping and temperature.", "While one sign of carrier conducts, the coefficient depends on how the relaxation time changes with energy, and not on its length. The second set of values has scattering in proportion to the density of states, which in doped crystals missed measurements by more, nearly always falling short, and sometimes had the wrong sign. Among undoped semimetals it had the measured sign in CoSi, NbP, NbAs, TaAs and ScAs, but on r²SCAN's bands not in Fe₂VAl.", "Doping only moves the Fermi level in the static crystal's bands, which is crude at 10²¹ per cm³. Phonon drag and polarons are left out, and whether the crystal can be so doped or so heated isn't calculated."], "caution": "Some of these results are doubtful; see the notes after them.", "values": {"net_doping_per_cm3": [1e+18, 1e+19, 1e+20, 1e+21], "seebeck_coefficient_microvolt_per_K": {"300 K": [13, 12, 10, -35], "600 K": [17, 17, 11, -48], "900 K": [17, 16, 11, -40]}, "seebeck_coefficient_with_scattering_by_density_of_states_microvolt_per_K": {"300 K": [40, 39, 36, 24], "600 K": [61, 61, 61, 48], "900 K": [65, 65, 67, 70]}, "seebeck_coefficient_by_axis_microvolt_per_K": {"best conducting": {"300 K": [-5, -5, -8, -35], "600 K": [-10, -10, -16, -53], "900 K": [-11, -12, -17, -51]}, "second": {"300 K": [35, 35, 34, -8], "600 K": [57, 56, 55, -1], "900 K": [65, 65, 63, 21]}, "third": {"300 K": [9, 9, 8, -70], "600 K": [-7, -8, -17, -97], "900 K": [-32, -33, -42, -98]}}, "conductivity_over_relaxation_time_1e18_per_ohm_m_s": {"300 K": [41, 41, 40, 45], "600 K": [46, 46, 45, 50], "900 K": [53, 53, 52, 55]}, "conductivity_over_relaxation_time_by_axis_1e18_per_ohm_m_s": {"best conducting": {"300 K": [57, 57, 58, 81], "600 K": [62, 62, 63, 83], "900 K": [70, 70, 70, 84]}, "second": {"300 K": [49, 48, 45, 30], "600 K": [56, 55, 52, 39], "900 K": [66, 65, 62, 49]}, "third": {"300 K": [18, 18, 18, 23], "600 K": [20, 20, 20, 29], "900 K": [24, 24, 25, 33]}}, "undoped_seebeck_coefficient_microvolt_per_K": {"300 K": 13, "600 K": 18, "900 K": 17}, "undoped_seebeck_coefficient_with_scattering_by_density_of_states_microvolt_per_K": {"300 K": 40, "600 K": 61, "900 K": 65}, "undoped_seebeck_coefficient_by_axis_microvolt_per_K": {"best conducting": {"300 K": -5, "600 K": -9, "900 K": -11}, "second": {"300 K": 35, "600 K": 57, "900 K": 65}, "third": {"300 K": 9, "600 K": -7, "900 K": -32}}, "undoped_conductivity_over_relaxation_time_1e18_per_ohm_m_s": {"300 K": 41, "600 K": 46, "900 K": 53}, "undoped_conductivity_over_relaxation_time_by_axis_1e18_per_ohm_m_s": {"best conducting": {"300 K": 57, "600 K": 62, "900 K": 70}, "second": {"300 K": 49, "600 K": 56, "900 K": 66}, "third": {"300 K": 18, "600 K": 20, "900 K": 24}}, "undoped_carriers_of_each_sign_per_cm3": {"300 K": 2.4e+20, "600 K": 3e+20, "900 K": 4.1e+20}, "fermi_level_above_the_conduction_band_bottom_eV": {"300 K": [0.14, 0.14, 0.15, 0.28], "600 K": [0.13, 0.13, 0.14, 0.25], "900 K": [0.1, 0.11, 0.12, 0.22]}, "conductivity_mass_in_electron_masses": {"300 K": [0.74, 0.74, 0.77, 0.83], "600 K": [0.79, 0.79, 0.81, 0.87], "900 K": [0.88, 0.88, 0.89, 0.96]}, "seebeck_mass_in_electron_masses": {"300 K": [1.3, 1.3, 1.3, 2.5], "600 K": [1.7, 1.7, 1.7, 2.4], "900 K": [2.0, 2.0, 2.0, 2.2]}, "highest_power_factor_over_relaxation_time_1e10_W_per_m_K2_s": {"300 K": 5.4, "600 K": 11, "900 K": 8.7}, "doping_at_that_power_factor_per_cm3": {"300 K": 1e+21, "600 K": 1e+21, "900 K": 1e+21}, "seebeck_coefficient_at_that_power_factor_microvolt_per_K": {"300 K": -35, "600 K": -48, "900 K": -40}, "overlap_of_these_bands_eV": 0.36}, "structure": {"cell": {"a": 5.82, "b": 4.111, "c": 9.553, "beta": 107.5}, "sites": [["Sn", "2e", 0.2105, 0.25, 0.402], ["Se", "2e", 0.689, 0.25, 0.3891], ["Se", "2e", 0.7128, 0.25, 0.95], ["Se", "2e", 0.9953, 0.25, 0.8378]], "relaxed_in": "r²SCAN+rVV10", "starting_structure": "a calculated one from the Alexandria database"}, "ground_state": {"method": "r²SCAN+rVV10", "program": "dft", "energy_above_hull_meV_per_atom": 153, "magnetic_order": "none"}, "notes_on_the_results": {"notes": ["The undoped crystal's own electrons and holes change the coefficient by 10 μV/K or more up to 10²¹ per cm³ at 300 K, up to 10²¹ at 600 K and up to 10²¹ at 900 K, and the second set's often at heavier doping and lower temperature too. Those values, of which some even have their sign reversed, hang on the overlap, and on giving electrons and holes the same relaxation time. r²SCAN can close a real gap. HSE06 gives these bands no gap.", "The bands have an overlap of 0.36 eV, against an overlap of 0.36 eV without spin–orbit coupling. A narrow gap or an overlap can change much with the method, and these results with it.", "Within 0.3 eV of their bottom, the conduction bands have minima at the zone-boundary point k = (0, 0, 0.5) (one valley), at a point near k = (0.26, 0, −0.35) (2 valleys, 0.08 eV higher), at a point near k = (0.36, 0.26, 0.21) (4 valleys, 0.25 eV higher) and at a point near k = (0, 0.45, 0) (2 valleys, 0.27 eV higher). Here k is in the reciprocal axes of the conventional cell. Valleys with a barrier of under 15 meV between them count as one. Where two bands cross, the interpolation can make the crossing look like a valley.", "The sums count the calculated bands' states within 1.2 eV of the band edges, with BoltzTraP2's limit on the Fermi function's argument (fd._FD_XMAX) set to 60. For the second set, our script finds the mean squared velocity at each energy in bins of 0.005 meV, on up to eight randomly shifted k-meshes.", "BoltzTraP2 interpolated the bands from 2,792 k-points that symmetry leaves distinct, and misses further points near the edges by about 1 meV. The crystal's lattice planes lie up to 9.1 Å apart, so each k-point near a band edge was put on a line of 12 across the zone, at right angles to those planes. As a check, the sums were repeated with lines of half as many, and with a Fourier series that is smoother from one line to the next, and on a coarser mesh of the interpolated bands, each time with other random shifts. That changes the given tables of Seebeck coefficients and conductivities by 3% or less, with a coefficient's size taken as at least 86 μV/K and at most 500.", "If the real crystal has a gap, even HSE06 may leave it too narrow or closed, since the structure was relaxed without one, which can move the bonds that set it.", "The undoped values hang on the overlap, and the coefficient above all on the assumption that electrons and holes have the same relaxation time.", "The highest power factor is sought among the dopings of 10¹⁷ to 10²¹ per cm³ that give the coefficient the carriers' own sign, and leave the Fermi level within 0.5 eV of the overlap. At 300, 600 and 900 K it is still rising at one of those limits. At 300, 600 and 900 K its coefficient is under 100 μV/K in size, so the carriers' own conduction of heat would leave a poor thermoelectric."]}, "run_times": {"this_property": ["r²SCAN single point (8 atoms, 50 k-points): 7 s on 4 vCPUs (AMD EPYC).", "r²SCAN single point (8 atoms, 432 k-points): 10 s on 16 vCPUs (AMD EPYC).", "r²SCAN single point with band energies, 2 runs (8 atoms, 224 k-points): 9 s (bands at 49 k-points) and 13 s (bands at 306 k-points) on 16 vCPUs (AMD EPYC).", "r²SCAN single point with band energies (8 atoms, 224 k-points, bands at 25 k-points): 18 s on 4 vCPUs (AMD EPYC).", "r²SCAN+SOC single point with band energies, 4 runs (8 atoms, 240 k-points): from 31 s (bands at 56 k-points) to 70 s (bands at 299 k-points) on 16 vCPUs (AMD EPYC), summing to 3.6 min.", "r²SCAN+SOC single point with band energies, 9 runs (8 atoms, 240 k-points): from 84 s (bands at 227 k-points) to 3.5 min (bands at 226 k-points) on 16 vCPUs (Intel Xeon), summing to 21 min.", "BoltzTraP2, band interpolation and Boltzmann transport, 3 runs (8 atoms, 6 bands): from 1.8 min (2,041 irreducible k-points) to 2.9 min (2,792 irreducible k-points) on 16 vCPUs (AMD EPYC), summing to 7.4 min.", "BoltzTraP2, band interpolation and Boltzmann transport (8 atoms, 6 bands, 2,792 irreducible k-points): 72 s on 4 vCPUs (AMD EPYC).", "BoltzTraP2, band interpolation and search for valleys (8 atoms, 6 bands, 759 irreducible k-points): 25 s on 4 vCPUs (AMD EPYC).", "Together these used 8.8 vCPU-hours."]}}